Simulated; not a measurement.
{"formula": "TbB3O6", "space_group": "C2/c", "property": "dielectric response", "method": {"name": "r²SCAN perturbation theory, at 0 K", "program": "our DFT code", "known_error": "In our tests against measurements, in r²SCAN, electronic permittivities of main-group and closed-shell compounds were typically 4% too high (65 crystals), and static ones under 20 were 4% off (85, mostly measured at room temperature); in oxides with 4f in the core, three electronic ones were within 7% and four static ones under 30 were 1 to 22% off."}, "notes": ["The indices and the reflectance, at normal incidence, hold well below the gap and above the vibrations, and the polarisability is by Clausius and Mossotti's relation. A single permittivity is a mean over directions, and the single index and the reflectance follow from the mean electronic permittivity. The principal indices are listed lowest first, and the birefringence is their spread.", "Tensors have x along a and y in the plane of a and b, and a Born tensor is that of the atom at its site's listed position, with a row for each direction of the field. An element's sites are numbered in the structure's order.", "The listed frequencies are harmonic, at Γ and transverse, with each degenerate set given once. Stability away from Γ wasn't calculated.", "The remaining notes are on the crystal's structure and ground state.", "A real form can lie above another if it is made at high pressure or temperature. DFT can also misrank two forms, as r²SCAN puts rutile above anatase, and hcp Co above bcc.", "Tb is calculated as trivalent, with its 4f electrons held in the core, so their moment and levels are left out. Its PAW file is pslibrary's, regenerated with an added f projector that was set by agreement with VASP.", "Tb's filled 4f level can really lie above the anions' bands, and narrow the gap greatly.", "The gap in r²SCAN is usually too narrow, unless a real 4f level lies inside it."], "caution": "The crystal's structure or ground state is in some doubt; see the notes after the results.", "structure": {"cell": {"a": 9.613, "b": 7.992, "c": 6.178, "beta": 126.03}, "sites": [["Tb", "4e", 0, 0.2019, 0.25], ["B", "4e", 0, 0.7799, 0.25], ["B", "8f", 0.225, 0.4367, 0.0898], ["O", "8f", 0.1011, 0.3135, 0.997], ["O", "8f", 0.1045, 0.1094, 0.7055], ["O", "8f", 0.2005, 0.4061, 0.5061]], "relaxed_in": "r²SCAN", "starting_structure": "a measured one from the Crystallography Open Database"}, "values": {"static_permittivity": 8.78, "electronic_permittivity": 3.15, "ionic_permittivity": 5.63, "refractive_index": 1.77, "principal_refractive_indices": [1.723, 1.792, 1.806], "birefringence": 0.082, "reflectance_below_the_gap": 0.078, "electronic_polarisability_Å3_per_formula_unit": 9.55, "static_permittivity_tensor": [[8.71, 0, 0.7], [0, 8.91, 0], [0.7, 0, 8.71]], "electronic_permittivity_tensor": [[3.07, 0, 0.12], [0, 3.26, 0], [0.12, 0, 3.11]], "born_charges_e": [{"site": "Tb", "mean": 3.94, "tensor": [[3.9, 0, 0.12], [0, 3.88, 0], [0.13, 0, 4.05]]}, {"site": "B1", "mean": 2.62, "tensor": [[2.56, 0, 0.1], [0, 2.57, 0], [0.09, 0, 2.74]]}, {"site": "B2", "mean": 2.32, "tensor": [[2.01, 0.44, 0.79], [0.43, 3.01, -0.36], [0.77, -0.33, 1.93]]}, {"site": "O1", "mean": -1.84, "tensor": [[-1.7, -0.64, -0.2], [-0.7, -1.95, -0.57], [-0.21, -0.59, -1.88]]}, {"site": "O2", "mean": -1.88, "tensor": [[-1.99, 0.45, -0.36], [0.43, -1.76, 0.34], [-0.31, 0.3, -1.88]]}, {"site": "O3", "mean": -1.88, "tensor": [[-1.54, -0.03, -0.34], [0.03, -2.53, -0.54], [-0.35, -0.57, -1.57]]}], "infrared_active_frequencies_cm-1": [151, 181, 185, 212, 219, 258, 305, 309, 340, 371, 497, 520, 590, 613, 618, 668, 759, 779, 816, 889, 970, 1059, 1117, 1172, 1303, 1410, 1430], "permittivity_that_each_adds": [0.76, 1.13, 1.36, 0.17, 0.39, 0.13, 0.02, 0.04, 0.03, 0.02, 0.02, 0.15, 0.03, 0.11, 0.0, 0.09, 0.0, 0.04, 0.09, 0.23, 0.17, 0.16, 0.05, 0.23, 0.0, 0.02, 0.2], "other_optical_frequencies_cm-1": [99, 100, 136, 143, 175, 187, 218, 227, 267, 268, 365, 372, 453, 524, 536, 552, 552, 641, 671, 755, 770, 822, 942, 944, 1097, 1111, 1201, 1222, 1438, 1452], "highest_polar_longitudinal_frequency_cm-1": 1583}, "ground_state": {"method": "r²SCAN", "program": "our DFT code", "energy_above_hull_meV_per_atom": 25, "magnetic_order_without_4f_moments": "none"}, "notes_on_the_results": {"notes": ["Of the 5.63 that the ions add to the mean permittivity, 1.36 comes from the vibration at 185 cm⁻¹ (kinetic energy 44% O, 43% Tb and 13% B), 1.13 from that at 181 cm⁻¹ (49% O, 37% Tb and 14% B) and 0.76 from that at 151 cm⁻¹ (52% O, 35% Tb and 13% B). The polar vibrations' mean frequency, weighted by what each adds and taken over inverse squares, is 212 cm⁻¹.", "The lowest optical vibration's kinetic energy is 82% Tb and 15% O, and the highest one's 71% B and 29% O.", "The structure's symmetry forbids piezoelectricity.", "The remaining notes are on the crystal's structure and ground state.", "The crystal lies 25 meV per atom above another structure of this formula, one from the Materials Project in space group Pnma."]}, "run_times": {"this_property": ["Our DFT code, r²SCAN DFPT Γ-point phonons, permittivity and Born charges with their ground state (20 atoms, 45 k-points): 3.9 min on 16 vCPUs (AMD EPYC)."]}}